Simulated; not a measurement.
{"material": "amorphous SiO₂/largely crystalline HfO₂ with an oxide layer of 50% V and 50% W", "family": "dipole layers between amorphous silica and largely crystalline hafnia", "design": {"dopant": "V", "codopant": "W", "share": 50}, "added_cations_1e14_per_cm2": {"V": 3.63, "W": 3.63}, "method": "Learned potentials made this structure. NEP89 quenched the two films, and PET-MAD relaxed them, and then, with every mass set to 25 u, melted the middle of the stack at 5000 K, held it at 3200 K for 4.5 ps, cooled it to 1400 K in 9 ps and then to 100 K, and relaxed it. r²SCAN at 500 eV (PAW, Γ point, dipole correction) then relaxed it for up to 12 steps, towards 0.12 eV/Å. Atoms tagged 0 stayed where the potentials put them, and those tagged 2 moved as one body. The undoped stacks' and crystalline oxides' values were calculated beforehand in the DFT code, with the same PAW files. A threshold shift is the vacuum step of a blank, which is the same stack with a layer of HfO₂, less this stack's. Each film's order is measured by the strongest Bragg peak of its outermost 12 cations, which is 1 in a perfect crystal. With only that many atoms, even a glass has a sizeable peak by chance. They are mostly atoms that are held during the melt, so either film can be less ordered nearer the layer. A cell counts only if a chain of bonds to oxygen joins the silica to the hafnia. By our own rule, a bond is within 1.25 times the sum of two covalent radii, or 3.1 Å for Ag, Cd, Hg, Tl, Pb, Bi and Po. This test wasn't applied to the blank's cells, or to those of the check against measurements.", "check_against_measurements": "This method missed its check: for six elements, differences between mean shifts were 0.32 V off, where 0.25 was allowed and predicting no change gives 0.44. That supports a large change's direction, and not its size. The other quantities are unchecked. No measured shift was compared for V. No measured shift was compared for W.", "limits": "There is no silicon channel, gate metal or fixed charge, and the layer was put at the interface by hand. The potentials have no explicit long-range electrostatics. PET-MAD's energies favour large dipoles more than r²SCAN's do, so it probably exaggerates differences between layers. The slab's free faces can set its gap. The melt's height is fixed by an assumed volume for each oxide, which the added thickness mostly repeats.", "zero_of_the_shifts": "The blank only adds HfO₂ to HfO₂, which should shift nothing, yet its vacuum step lies 0.26 ± 0.05 V from that of the stack with no layer, for an unknown cause. So the zero of these shifts is unsure by about that much, and those from the blank were mostly more negative than the measured ones. This layer's mean shift is negative from the blank and positive from the stack with no layer, so the calculation doesn't show which way it moves a threshold.", "threshold_shift_of_all_cells_V": {"mean": -0.227, "standard_error": 0.069, "cells": 107, "mean_from_the_stack_with_no_layer": 0.031}, "r2SCAN": {"vacuum_step_hafnia_less_silica_eV": -0.565, "slab_gap_eV": 1.828, "highest_filled_state_shares": {"O": 0.93, "Si": 0.0, "Hf": 0.07, "V": 0.0, "W": 0.0}, "lowest_empty_state_shares": {"O": 0.22, "Si": 0.0, "Hf": 0.03, "V": 0.75, "W": 0.0}, "threshold_shift_V": -0.896, "largest_force_left_eV_per_angstrom": 0.075, "dopants": {"V": {"effective_coordination_number": 3.88, "oxygen_bond_angstrom": 1.718, "share_of_its_oxygens_on_Si": 0.25, "share_of_its_oxygens_on_Hf": 0.5}, "W": {"effective_coordination_number": 4.31, "oxygen_bond_angstrom": 1.815, "share_of_its_oxygens_on_Si": 0.11, "share_of_its_oxygens_on_Hf": 0.67}}, "strongest_Bragg_peak_of_the_outermost": {"Hf": 1.0, "Si": 0.71}, "fewest_bonds_to_cut_to_part_the_films": 5, "Si_O_Si_bridges": 45, "oxygens_on_one_Si": 6, "O_O_bonds": 0}, "structure_from_the_learned_potentials": {"cell_angstrom": [10.5, 10.5, 31.0], "elements": "O Si O O O O O O O O O O O Si Si Si O O Si Si O O O O Si Si O Si Si O Si O Si O O O O Si O Si Si O O O Si O O O O O Si O O O O O O O Si O Si O Si O O Si Si Si Si O O O Hf O O Hf Hf O O O O O O O O O O O O Hf O O O Hf O Hf O O O O O O Hf O Hf O O Hf Hf Hf O O Hf O O O Hf Hf O O O O Hf O Hf Hf O Hf O Hf O Hf O O Hf Hf O O O Hf O O O Hf V O O O W O O O W O O O O O O O O V V O O V O O O W O O W O", "tags": "011001110001000011001101111100011001001110000010100101100001111000110011111211222221112122211112112122211122112122221122112121221122211222111212111111111111111111111111111111", "positions_angstrom": [[9.02, 7.674, 6.358], [8.016, 7.85, 12.301], [4.78, 9.55, 11.335], [6.569, 7.898, 8.968], [5.704, 0.952, 8.01], [1.37, 7.017, 13.558], [7.254, 6.467, 12.646], [2.551, 1.929, 9.782], [7.184, 9.766, 6.421], [5.627, 4.313, 5.792], [6.888, 3.154, 7.677], [1.292, 3.215, 11.686], [9.786, 10.264, 6.318], [10.114, 6.482, 6.696], [3.222, 9.884, 6.639], [6.782, 3.162, 6.049], [9.517, 7.713, 12.896], [0.475, 9.57, 14.524], [4.653, 4.762, 7.058], [9.652, 3.538, 6.333], [5.667, 5.962, 10.675], [0.826, 6.721, 10.957], [3.261, 10.345, 8.191], [5.87, 2.565, 10.027], [6.109, 5.433, 12.158], [2.245, 6.435, 10.169], [2.209, 9.873, 10.508], [0.206, 6.685, 12.469], [9.175, 4.836, 8.955], [6.327, 1.685, 5.558], [5.993, 0.391, 6.486], [7.076, 10.193, 10.306], [3.267, 9.004, 11.416], [0.166, 2.249, 6.191], [3.303, 5.57, 6.634], [10.23, 5.172, 12.689], [5.41, 5.811, 8.024], [2.508, 6.942, 7.051], [1.914, 9.148, 20.029], [5.557, 2.634, 11.592], [7.692, 8.874, 9.597], [2.224, 7.022, 8.643], [3.272, 8.268, 6.558], [9.987, 6.098, 8.288], [8.67, 9.215, 6.849], [1.891, 0.118, 6.017], [8.378, 7.957, 10.727], [4.352, 3.371, 7.895], [8.941, 1.986, 15.292], [10.084, 5.055, 5.886], [0.534, 0.724, 6.721], [9.757, 4.227, 10.322], [1.067, 7.062, 6.339], [0.225, 4.131, 15.147], [6.493, 3.844, 12.126], [8.748, 9.251, 8.47], [8.274, 3.358, 5.477], [9.363, 3.619, 7.916], [5.638, 2.512, 8.483], [3.968, 3.001, 11.697], [6.226, 10.175, 11.694], [4.925, 5.428, 13.249], [10.293, 3.82, 11.777], [4.597, 10.316, 5.918], [0.81, 0.624, 8.35], [6.348, 6.304, 9.224], [2.631, 3.242, 10.775], [4.469, 4.976, 14.725], [2.168, 0.381, 9.24], [7.698, 5.417, 9.219], [7.091, 9.163, 12.685], [2.644, 4.822, 10.19], [0.278, 7.711, 20.219], [7.18, 3.234, 17.812], [7.226, 3.71, 21.713], [2.024, 0.876, 25.09], [2.277, 0.091, 21.503], [3.512, 8.036, 18.141], [3.773, 7.274, 25.522], [3.773, 10.081, 25.463], [7.272, 10.083, 25.47], [7.275, 2.025, 25.521], [3.774, 4.832, 25.468], [3.875, 1.091, 21.832], [7.271, 6.26, 21.662], [2.638, 0.77, 19.369], [9.014, 4.878, 23.514], [5.03, 9.557, 19.714], [9.023, 7.6, 23.707], [9.023, 0.878, 25.093], [5.522, 10.126, 23.509], [5.584, 1.534, 19.787], [0.523, 1.154, 21.422], [5.545, 0.106, 21.43], [0.223, 8.979, 21.885], [2.024, 6.126, 25.095], [7.616, 0.541, 18.409], [7.222, 8.2, 18.106], [9.013, 10.127, 23.509], [0.186, 3.709, 21.937], [7.272, 4.834, 25.476], [5.523, 4.878, 23.513], [5.525, 0.877, 25.094], [9.037, 6.598, 19.864], [7.394, 7.746, 20.194], [5.535, 6.868, 20.0], [3.774, 2.022, 25.52], [0.274, 3.463, 23.995], [7.404, 2.506, 20.01], [2.126, 5.051, 21.359], [2.021, 4.874, 23.512], [4.231, 5.39, 17.779], [3.776, 8.712, 23.992], [2.025, 2.348, 23.703], [5.524, 7.599, 23.709], [2.021, 10.123, 23.507], [10.216, 0.551, 15.683], [8.988, 5.222, 21.426], [0.272, 10.082, 25.46], [0.275, 7.274, 25.52], [3.762, 9.008, 21.872], [1.944, 3.188, 17.014], [0.274, 8.711, 23.991], [2.867, 10.313, 17.057], [7.274, 3.468, 23.997], [9.155, 10.451, 21.362], [7.275, 7.276, 25.523], [3.774, 3.463, 23.994], [3.752, 6.307, 21.679], [4.469, 0.552, 18.422], [0.276, 2.023, 25.519], [9.022, 6.128, 25.098], [5.526, 2.35, 23.709], [7.183, 9.029, 21.758], [3.748, 7.771, 20.241], [5.525, 6.127, 25.098], [9.024, 2.351, 23.706], [0.273, 4.832, 25.466], [4.086, 6.412, 15.37], [5.455, 5.163, 21.374], [3.777, 3.874, 21.82], [2.024, 7.597, 23.705], [0.28, 0.634, 17.621], [7.273, 8.717, 23.995], [0.081, 2.753, 20.476], [2.513, 8.228, 15.675], [9.266, 1.515, 19.935], [2.047, 6.547, 19.9], [7.282, 9.778, 17.283], [5.597, 10.207, 16.82], [0.681, 8.495, 18.077], [1.458, 3.446, 19.842], [3.184, 6.686, 16.985], [0.296, 6.189, 21.644], [5.711, 4.211, 19.529], [8.534, 9.816, 15.984], [2.847, 9.212, 12.979], [1.624, 6.014, 17.018], [7.379, 1.048, 21.499], [3.259, 7.442, 10.971], [5.995, 1.195, 12.24], [9.252, 3.465, 14.409], [1.804, 8.56, 14.238], [5.561, 4.364, 15.81], [9.177, 3.852, 19.939], [1.739, 3.251, 15.456], [9.401, 2.842, 12.691], [4.542, 2.447, 17.523], [1.269, 1.65, 14.976], [1.59, 10.034, 18.238], [9.11, 9.102, 19.936], [3.208, 3.966, 14.651], [5.54, 3.884, 17.653], [8.06, 4.47, 14.619]]}, "structure_after_r2SCAN": {"cell_angstrom": [10.5, 10.5, 31.0], "elements": "O Si O O O O O O O O O O O Si Si Si O O Si Si O O O O Si Si O Si Si O Si O Si O O O O Si O Si Si O O O Si O O O O O Si O O O O O O O Si O Si O Si O O Si Si Si Si O O O Hf O O Hf Hf O O O O O O O O O O O O Hf O O O Hf O Hf O O O O O O Hf O Hf O O Hf Hf Hf O O Hf O O O Hf Hf O O O O Hf O Hf Hf O Hf O Hf O Hf O O Hf Hf O O O Hf O O O Hf V O O O W O O O W O O O O O O O O V V O O V O O O W O O W O", "tags": "011001110001000011001101111100011001001110000010100101100001111000110011111211222221112122211112112122211122112122221122112121221122211222111212111111111111111111111111111111", "positions_angstrom": [[9.02, 7.674, 6.358], [8.001, 7.883, 12.299], [4.761, 9.58, 11.35], [6.569, 7.898, 8.968], [5.704, 0.952, 8.01], [1.326, 7.142, 13.639], [7.228, 6.511, 12.628], [2.551, 1.934, 9.775], [7.184, 9.766, 6.421], [5.627, 4.313, 5.792], [6.888, 3.154, 7.677], [1.28, 3.217, 11.676], [9.786, 10.264, 6.318], [10.114, 6.482, 6.696], [3.222, 9.884, 6.639], [6.782, 3.162, 6.049], [9.495, 7.741, 12.904], [0.41, 9.735, 14.526], [4.653, 4.762, 7.058], [9.652, 3.538, 6.333], [5.652, 5.971, 10.671], [0.841, 6.78, 10.994], [3.261, 10.345, 8.191], [5.867, 2.593, 10.027], [6.064, 5.48, 12.182], [2.245, 6.464, 10.185], [2.193, 9.874, 10.5], [0.219, 6.746, 12.509], [9.175, 4.836, 8.955], [6.327, 1.685, 5.558], [5.993, 0.391, 6.486], [7.048, 10.207, 10.287], [3.251, 9.033, 11.434], [0.166, 2.249, 6.191], [3.303, 5.57, 6.634], [10.291, 5.214, 12.706], [5.41, 5.811, 8.024], [2.508, 6.942, 7.051], [1.831, 9.56, 20.146], [5.54, 2.667, 11.593], [7.681, 8.888, 9.596], [2.224, 7.022, 8.643], [3.272, 8.268, 6.558], [9.987, 6.098, 8.288], [8.67, 9.215, 6.849], [1.891, 0.118, 6.017], [8.374, 7.987, 10.729], [4.352, 3.371, 7.895], [8.84, 2.169, 15.279], [10.084, 5.055, 5.886], [0.534, 0.724, 6.721], [9.761, 4.265, 10.333], [1.067, 7.062, 6.339], [0.151, 4.336, 15.201], [6.443, 3.89, 12.146], [8.748, 9.251, 8.47], [8.274, 3.358, 5.477], [9.363, 3.619, 7.916], [5.638, 2.512, 8.483], [3.95, 3.022, 11.686], [6.213, 10.206, 11.687], [4.902, 5.522, 13.297], [10.302, 3.861, 11.79], [4.597, 10.316, 5.918], [0.81, 0.624, 8.35], [6.348, 6.304, 9.224], [2.616, 3.254, 10.767], [4.424, 5.177, 14.805], [2.168, 0.381, 9.24], [7.698, 5.417, 9.219], [7.087, 9.204, 12.674], [2.621, 4.845, 10.195], [0.174, 8.132, 20.399], [7.139, 3.524, 17.93], [7.117, 4.16, 21.872], [1.923, 1.348, 25.244], [2.16, 0.505, 21.647], [3.496, 8.281, 18.239], [3.672, 7.747, 25.676], [3.672, 10.554, 25.617], [7.171, 10.556, 25.624], [7.174, 2.498, 25.675], [3.673, 5.305, 25.622], [3.753, 1.52, 21.938], [7.171, 6.708, 21.831], [2.494, 1.193, 19.455], [8.913, 5.352, 23.668], [4.897, 9.953, 19.854], [8.922, 8.073, 23.861], [8.922, 1.351, 25.247], [5.421, 10.6, 23.663], [5.501, 1.903, 19.914], [0.424, 1.611, 21.578], [5.427, 0.53, 21.573], [0.16, 9.459, 22.03], [1.923, 6.599, 25.249], [7.56, 0.84, 18.562], [7.094, 8.555, 18.276], [8.912, 10.6, 23.662], [0.101, 4.164, 22.084], [7.171, 5.307, 25.63], [5.422, 5.351, 23.667], [5.424, 1.35, 25.248], [8.936, 7.026, 20.03], [7.285, 8.165, 20.366], [5.434, 7.254, 20.152], [3.672, 2.495, 25.674], [0.174, 3.936, 24.149], [7.301, 2.929, 20.172], [2.027, 5.487, 21.525], [1.92, 5.347, 23.666], [4.23, 5.698, 17.847], [3.675, 9.185, 24.146], [1.924, 2.821, 23.857], [5.423, 8.072, 23.863], [1.92, 10.596, 23.661], [10.124, 0.747, 15.69], [8.886, 5.659, 21.583], [0.17, 10.555, 25.614], [0.174, 7.747, 25.674], [3.657, 9.443, 22.014], [1.841, 3.401, 17.091], [0.173, 9.184, 24.144], [2.774, 10.558, 17.203], [7.173, 3.941, 24.151], [9.05, 10.896, 21.51], [7.174, 7.749, 25.677], [3.674, 3.936, 24.148], [3.653, 6.744, 21.83], [4.359, 0.943, 18.567], [0.174, 2.496, 25.673], [8.921, 6.601, 25.252], [5.425, 2.823, 23.862], [7.073, 9.48, 21.904], [3.64, 8.177, 20.372], [5.424, 6.6, 25.252], [8.923, 2.824, 23.86], [0.172, 5.305, 25.62], [4.052, 6.635, 15.4], [5.363, 5.581, 21.507], [3.677, 4.317, 21.95], [1.923, 8.07, 23.859], [0.159, 0.974, 17.6], [7.172, 9.19, 24.148], [-0.026, 3.183, 20.626], [2.484, 8.491, 15.72], [9.171, 1.936, 20.067], [1.932, 6.957, 20.071], [7.177, 10.116, 17.422], [5.499, 10.606, 16.978], [0.592, 8.875, 18.228], [1.332, 3.856, 19.96], [3.171, 6.981, 17.044], [0.186, 6.65, 21.825], [5.69, 4.563, 19.646], [8.44, 10.084, 16.113], [2.784, 9.287, 12.977], [1.624, 6.287, 17.137], [7.272, 1.494, 21.65], [3.263, 7.47, 10.989], [5.984, 1.227, 12.228], [9.221, 3.628, 14.412], [1.741, 8.716, 14.277], [5.529, 4.592, 15.884], [9.071, 4.28, 20.1], [1.666, 3.458, 15.529], [9.387, 2.923, 12.715], [4.458, 2.804, 17.649], [1.205, 1.855, 15.032], [1.462, 10.436, 18.36], [9.015, 9.524, 20.107], [3.142, 4.184, 14.751], [5.514, 4.207, 17.758], [8.008, 4.623, 14.545]]}, "notes_on_the_results": {"note": "This is one small cell. Its step scatters from cell to cell by 0.6 to 1.2 V, depending on the layer, so only the mean of many is a prediction. A state's shares are as the DFT code divides it among the atoms, and another division would give other shares. In 26 of the 107 cells in the mean, cutting 3 bonds or fewer would part the two films. The other 81 have a mean shift of −0.27 ± 0.08 V."}, "run_times": ["melt and quench of 2 cells with the learned potential PET-MAD, 64 runs (174 atoms): 2,150 to 5,982 s each on 4 vCPUs (AMD EPYC, Intel Xeon).", "r²SCAN relaxation, 128 runs (174 atoms): 134 to 1,128 s each on 16 vCPUs (AMD EPYC, Intel Xeon).", "HSE06 single point (174 atoms): 727 s on 16 vCPUs (AMD EPYC)."]}